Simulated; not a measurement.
{"formula": "V5CAs3", "space_group": "P6_3/mcm", "property": "magnetocrystalline anisotropy and orbital moments", "method": {"name": "r²SCAN with spin–orbit coupling, in the projected form, by second variation, summed by tetrahedra, without the spins' canting", "program": "dft", "known_error": "On 20 ferromagnetic metals in our tests, given their measured structures and orders, it had the measured easy direction for 16 and the anisotropy constant within a factor of two for 10, but another order can reverse its sign. r²SCAN has no unique form for spins that can tilt. On 60 random magnets with small cells, in the DFT code but with smearing, older PAW data and coarser k-meshes, the spin–orbit part in its multicollinear form, which we trust less, differed from the projected form's by a median of 21%, and had the other sign for 6."}, "notes": ["The anisotropy is for 0 K, and includes the dipolar energy. We haven't tested the orbital moments against measurements.", "The remaining notes are on the crystal's structure and ground state.", "r²SCAN can give a metal moments that are too large, or that the real one lacks, and can choose the wrong order."], "values": {"anisotropy_constant_MJ_per_m3": -0.047, "anisotropy_energy_meV_per_magnetic_atom": -0.017, "easy_plane_at_right_angles_to": "c", "direction_is_clear_of_the_k_point_error": false, "orbital_moments_μB": {"spins along c": {"V1": 0.004, "V2": -0.002}, "spins along a": {"V1": -0.006, "V2": -0.005}}}, "structure": {"cell": {"a": 7.119, "c": 5.237}, "sites": [["V", "4d", "1/3", "2/3", 0], ["V", "6g", 0.2235, 0, 0.25], ["C", "2b", 0, 0, 0], ["As", "6g", 0.5975, 0, 0.25]], "relaxed_in": "r²SCAN", "starting_structure": "a calculated one from the Materials Project"}, "ground_state": {"method": "r²SCAN", "program": "dft", "energy_above_hull_meV_per_atom": 134, "magnetic_order": "antiferromagnetic"}, "notes_on_the_results": {"notes": ["In the calculated order, spins are opposed in all of the V1–V1 pairs at 2.62 Å. An element's sites are numbered as they come in the structure. The real crystal's pattern can be another.", "Spin–orbit coupling is added to the collinear state by second variation. In r²SCAN the spin moments within atomic spheres are V1 ±0.95, V2 ±0.37 μB. The magnetic atoms are taken to be those of V1.", "The spins come out lying in the plane at right angles to c. Along c they cost 0.0168 meV per magnetic atom more, so K = −0.047 MJ/m³, to within about 0.041 from the k-points and how they are summed. K is too near its error, so which direction is easier isn't settled.", "In meV per magnetic atom, the energy along a less that along c is made of −0.0122 from spin–orbit coupling in second variation with smearing, +0.0057 from removing the smearing and −0.0103 from the dipolar fields between the atoms (without a sample's shape). Half the change in each element's spin–orbit energy is V −0.0128, C +0.0000, As +0.0005. That splits what two elements cause together equally between them, and would add up to the first part if second order were exact.", "Orbital moments are means over a site's atoms, projected on orthogonalised (Löwdin) atomic orbitals, in second variation, and positive where parallel to the atom's spin.", "The dipolar part is summed over the spin density of the run without spin–orbit coupling. It leaves out each atom's field on itself, taking an atom to be all the points that lie nearest to it. With touching spheres as the atoms, it would be −0.0104 meV per magnetic atom, in place of −0.0103.", "In its projected form, r²SCAN sees the spin density only along the direction that is being tested, so a tilt of the spins away from that direction has no exchange field. Symmetry lets the spins cant when they lie along some of these directions. The projected form leaves out the energy of that canting, which can exceed the whole anisotropy, and reverse its sign.", "The finest k-mesh has 1,512 points. The directions' energies are summed on it by tetrahedra, which have no smearing but converge more slowly with the k-mesh. The density, the spin and orbital moments and the elements' shares have a Gaussian smearing of 0.1 eV. The PAW data and the cutoff, of 429 eV, are the defaults of the DFT code."]}, "run_times": {"this_property": ["r²SCAN single point (18 atoms, 189 k-points, spin-polarised): 35 s on 8 vCPUs (Intel Xeon).", "NumPy and SciPy, dipolar sum over the spin density: 8 s on 8 vCPUs (Intel Xeon).", "r²SCAN single point with force-theorem magnetic anisotropy, continued from the converged state (18 atoms, 189 k-points, 1,512-point k-mesh for the non-self-consistent bands, spin-polarised): 7.0 min on 8 vCPUs (Intel Xeon).", "Together these used 62 vCPU-minutes."]}}